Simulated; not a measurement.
{"formula": "K2BeS2", "space_group": "Ibam", "property": "band gap", "method": {"name": "HSE06, without phonons or spin–orbit coupling, but for the values that name the coupling", "program": "dft", "known_error": "In our tests on crystals other than halides to which it gave 4 to 6 eV, HSE06 missed 14 measured band gaps by 0.4 eV on average, nearly always too narrow, and 28 edges of absorption by as much, either way."}, "notes": ["Coordinates of k are in the reciprocal axes of the conventional cell."], "values": {"band_gap_eV": 4.31, "gap_type": "indirect", "valence_top_at": "zone-boundary point k = (0, 1, 0)", "conduction_bottom_at": "Γ", "least_direct_gap_eV": 4.52, "least_direct_gap_at": "Γ", "band_gap_with_spin_orbit_eV": 4.31}, "structure": {"cell": {"a": 6.559, "b": 12.436, "c": 5.769}, "sites": [["K", "8j", 0.1683, 0.3538, 0], ["Be", "4a", 0, 0, 0.25], ["S", "8j", 0.1701, 0.0943, 0]], "relaxed_in": "r²SCAN", "starting_structure": "a calculated one, made by putting other elements into a structure from the Materials Project or the Crystallography Open Database and relaxing it with the learned potential PET-OMat"}, "ground_state": {"method": "r²SCAN", "program": "dft", "energy_above_hull_meV_per_atom": 0, "band_gap_eV": 3.84, "magnetic_order": "none"}, "notes_on_the_results": {"notes": ["Spin–orbit coupling doesn't change the gap in r²SCAN on this structure, and so is taken not to change HSE06's."]}, "run_times": {"this_property": ["HSE06 single point with band energies (10 atoms, 32 k-points, bands at 6 k-points): 11 s on 16 vCPUs (Intel Xeon).", "r²SCAN+SOC single point with band energies (10 atoms, 48 k-points, with a search for the band edges over many further k-points): 16 s on 16 vCPUs (Intel Xeon).", "Together these used 7.2 vCPU-minutes.", "Of these, the runs added for a study of the band edges with spin–orbit coupling (methods run: r²SCAN+SOC) used 4.3 vCPU-minutes.", "A calculation may also rest on runs that weren't added for it."]}}